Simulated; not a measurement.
{"formula": "CsGeB3O7", "space_group": "Pna2_1", "property": "relaxed structure and ground state", "method": {"name": "vdW-DF-cx", "program": "VASP 6.6.1", "in_general": "The crystal is relaxed with density functional theory in VASP, a plane-wave PAW code, using vdW-DF-cx, a nonlocal van der Waals functional, with spin. DFT starts from a learned potential's guess (PET-MAD or PET-OMat) where that lies near the starting structure, and from the starting structure too where the guess goes far. A few collinear magnetic orders are tried wherever a moment survives, and the relaxation keeps the starting symmetry unless such an order lowers it. All this is at 0 K, for perfectly ordered crystals, without zero-point energy, spin–orbit coupling or a Hubbard U. VASP gives the energies, forces and stresses, and our own optimiser moves the atoms and the cell, with the stress corrected for the finite cutoff."}, "structure": {"cell": {"a": 9.584, "b": 9.73, "c": 7.027}, "sites": [["Cs", "4a", 0.0037, 0.171, 0], ["Ge", "4a", 0.2287, 0.3901, 0.4866], ["B", "4a", 0.0372, 0.7208, 0.951], ["B", "4a", 0.1486, 0.5663, 0.1926], ["B", "4a", 0.1723, 0.5092, 0.8613], ["O", "4a", 0.0689, 0.6767, 0.1471], ["O", "4a", 0.0902, 0.6166, 0.8109], ["O", "4a", 0.1008, 0.8562, 0.9122], ["O", "4a", 0.114, 0.2581, 0.4262], ["O", "4a", 0.1829, 0.5505, 0.3827], ["O", "4a", 0.1985, 0.4767, 0.0538], ["O", "4a", 0.2375, 0.4206, 0.7361]], "relaxed_in": "vdW-DF-cx", "starting_structure": "a measured one from the Crystallography Open Database", "before_relaxation": {"space_group": "Pna2_1", "cell": {"a": 9.542, "b": 9.823, "c": 7.009}, "sites": [["Cs", "4a", 0.0035, 0.173, 0], ["Ge", "4a", 0.2301, 0.3904, 0.4883], ["B", "4a", 0.0394, 0.7178, 0.9548], ["B", "4a", 0.1524, 0.5646, 0.1914], ["B", "4a", 0.1749, 0.5109, 0.8611], ["O", "4a", 0.0742, 0.6744, 0.1482], ["O", "4a", 0.0919, 0.6163, 0.8131], ["O", "4a", 0.1014, 0.8522, 0.9145], ["O", "4a", 0.1125, 0.2635, 0.432], ["O", "4a", 0.1875, 0.5469, 0.3796], ["O", "4a", 0.2008, 0.4781, 0.0514], ["O", "4a", 0.2386, 0.4247, 0.7342]]}}, "values": {"volume_Å3_per_atom": 13.65, "density_g_per_cm3": 3.55, "formation_energy_eV_per_atom": -2.308, "band_gap_eV": 4.83, "least_direct_gap_eV": 4.83, "magnetic_order": "none"}, "measured": ["Measured at an unlisted temperature: a = 9.542 Å, b = 9.823 Å and c = 7.009 Å (Kong et al., Inorganic Chemistry, 2008; COD 4306484). The relaxed volume is 0.3% smaller. In the measured cell, the relaxed fractional coordinates put every atom within 0.07 Å of its measured place."], "notes_on_the_results": {"notes": ["Relaxed CsGeB₃O₇: space group Pna2_1, 48 atoms in the primitive cell, 13.65 Å³ per atom, 3.55 g/cm³", "Neighbours: Cs has 12 O at 2.97 to 3.85 Å and 1 Ge at 3.75 Å [3 more O at 4.25 to 4.36 Å]. Ge has 4 O (1 at 1.74, 1 at 1.75 and 2 at 1.78 Å) [GeO₄ tetrahedron, angles 106 to 113°]. B1 has 4 O (2 at 1.47, 1 at 1.48 and 1 at 1.50 Å). B2 and B3 have 3 O at 1.36 to 1.41 Å. O1 and O2 have 2 B at 1.36 to 1.50 Å (123 to 124° apart) and 1 Cs at 2.97 to 3.14 Å. O3 and O5 have 1 B at 1.38 to 1.48 Å, 1 Ge at 1.75 to 1.78 Å (B–O–Ge 120 to 124°) and 2 Cs at 3.08 to 3.35 Å. O4 has 1 B at 1.47 Å, 1 Ge at 1.74 Å (B–O–Ge 119°) and 1 Cs at 3.29 Å. O6 has 2 B at 1.39 and 1.41 Å (118° apart) and 2 Cs at 3.28 and 3.53 Å. O7 has 1 B at 1.38 Å, 1 Ge at 1.78 Å (B–O–Ge 135°) and 3 Cs (1 at 3.28, 1 at 3.79 and 1 at 3.85 Å). The shortest Cs–B distance is 3.36 Å.", "Formation energy: −2.308 eV per atom, from bcc Cs (space group Im-3m), Ge (space group Fd-3m), α-rhombohedral B (space group R-3m) and O₂ molecules.", "Magnetism: no moments survive from a start with parallel spins.", "Band gap (vdW-DF-cx): 4.83 eV, direct, at Γ."]}, "run_times": {"this_calculation": ["The learned potential PET-MAD, first guess at the structure, which DFT may not use (48 atoms): 22 s on 4 vCPUs (AMD EPYC).", "VASP, vdW-DF-cx single point, 2 runs (48 atoms): 4.0 min (12 k-points, spin-polarised, light settings) and 7.0 min (54 k-points) on 32 vCPUs.", "The learned potential PET-OMat, finite-difference Hessian to precondition DFT's relaxation (48 atoms): 16 s on 4 vCPUs (AMD EPYC).", "VASP, vdW-DF-cx relaxation (48 atoms, 12 k-points, 4 steps): 8.9 min on 32 vCPUs (Intel Xeon).", "VASP, vdW-DF-cx single point with band energies (48 atoms, 16 k-points, bands at 51 k-points): 13 min on 32 vCPUs (Intel Xeon).", "Together these used 18 vCPU-hours."]}}